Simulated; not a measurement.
{"material": "amorphous SiO₂/largely crystalline HfO₂ with an oxide layer of 75% Tb and 25% Ti", "family": "dipole layers between amorphous silica and largely crystalline hafnia", "design": {"dopant": "Ti", "codopant": "Tb", "share": 75}, "added_cations_1e14_per_cm2": {"Tb": 5.44, "Ti": 1.81}, "method": "Learned potentials made this structure. NEP89 quenched the two films, and PET-MAD relaxed them, and then, with every mass set to 25 u, melted the middle of the stack at 5000 K, held it at 3200 K for 4.5 ps, cooled it to 1400 K in 9 ps and then to 100 K, and relaxed it. r²SCAN in our DFT code at 500 eV (PAW, Γ point, dipole correction) then relaxed it for up to 12 steps, towards 0.12 eV/Å. Atoms tagged 0 stayed where the potentials put them, and those tagged 2 moved as one body. The undoped stacks' and crystalline oxides' values were calculated beforehand in our DFT code, with the same PAW files. A threshold shift is the vacuum step of a blank, which is the same stack with a layer of HfO₂, less this stack's. The learned potential is poor for open 4f shells, so it melted Y in place of Tb, and only the DFT relaxation tells the two apart. There Tb is trivalent, with its 4f electrons held in the core, so their levels are left out of the gap.", "check_against_measurements": "This method missed its check: for six elements, differences between mean shifts were 0.32 V off, where 0.25 was allowed and predicting no change gives 0.44. That supports a large change's direction, and not its size. The other quantities are unchecked. No measured shift was compared for Tb. Measured with Ti alone, in other stacks: about +0.25 V for 1 nm of its oxide (Maeng et al., Applied Physics Letters 96, 082905, 2010).", "limits": "There is no silicon channel, gate metal or fixed charge, and the layer was put at the interface by hand. The potentials have no explicit long-range electrostatics. PET-MAD's energies favour large dipoles more than r²SCAN's do, so it probably exaggerates differences between layers. The slab's free faces can set its gap. The melt's height is fixed by an assumed volume for each oxide, which the added thickness mostly repeats.", "note": "This is one small glass. Its step scatters from glass to glass by 0.6 to 1.2 V, depending on the layer, so only the mean of many is a prediction. A state's shares are as our DFT code divides it among the atoms, and another division would give other shares.", "caution": "Some of these results are doubtful; see the notes after them.", "zero_of_the_shifts": "The blank only adds HfO₂ to HfO₂, which should shift nothing, yet its vacuum step lies 0.26 ± 0.05 V from that of the stack with no layer, for an unknown cause. So the zero of these shifts is unsure by about that much, and those from the blank were mostly more negative than the measured ones. This layer's mean shift is negative from the blank and positive from the stack with no layer, so the calculation doesn't show which way it moves a threshold.", "threshold_shift_of_all_cells_V": {"mean": -0.257, "standard_error": 0.068, "cells": 128, "mean_from_the_stack_with_no_layer": 0.008}, "r2SCAN": {"vacuum_step_hafnia_less_silica_eV": -1.839, "slab_gap_eV": 3.534, "highest_filled_state_shares": {"Si": 0.0, "O": 0.95, "Hf": 0.04, "Tb": 0.0, "Ti": 0.01}, "lowest_empty_state_shares": {"Si": 0.0, "O": 0.22, "Hf": 0.03, "Tb": 0.03, "Ti": 0.71}, "threshold_shift_V": 0.299, "largest_force_left_eV_per_angstrom": 0.108, "dopants": {"Tb": {"effective_coordination_number": 5.48, "oxygen_bond_angstrom": 2.286, "share_of_its_oxygens_on_Si": 0.57, "share_of_its_oxygens_on_Hf": 0.46}, "Ti": {"effective_coordination_number": 4.01, "oxygen_bond_angstrom": 1.857, "share_of_its_oxygens_on_Si": 0.11, "share_of_its_oxygens_on_Hf": 0.56}}, "Si_O_Si_bridges": 39, "oxygens_on_one_Si": 18, "O_O_bonds": 0}, "structure_from_the_learned_potentials": {"cell_angstrom": [10.5, 10.5, 30.0], "elements": "Si O Si O O O O Si Si Si O Si Si O O O O O Si O O O Si Si O O Si O O Si Si O Si O O O O O Si O O Si O O O O O Si Si O O O O Si Si O O O O O O Si Si O O O O Si O Si O O O Hf Hf O Hf Hf O Hf Hf O O O O O O O O O Hf Hf Hf O O O O O O O Hf Hf Hf Hf O O O O Hf O O O Hf O O Hf O O O O O Hf O O O O O Hf O O O O Hf O Hf Hf Hf Hf O O O O O Hf O O Tb O Tb O O Ti Tb O O O Tb O O O Tb O Tb O Ti", "tags": "111110010000110110011101010101100001001110000101001011000001110010111011222111211211211111222111121211121212111112122212112122121112111112111221111111111111111111111", "positions_angstrom": [[6.428, 6.066, 10.099], [6.31, 8.284, 15.708], [1.748, 2.566, 10.872], [1.734, 5.4, 16.06], [7.181, 0.14, 10.142], [4.228, 0.771, 6.403], [3.615, 0.023, 8.757], [0.577, 6.238, 10.509], [8.544, 1.323, 6.519], [1.654, 8.799, 7.023], [7.317, 7.693, 6.5], [6.32, 3.353, 6.555], [6.732, 7.616, 12.726], [7.012, 7.064, 11.214], [10.498, 6.438, 8.944], [7.171, 0.822, 12.721], [10.169, 4.966, 13.577], [3.289, 8.769, 6.854], [4.272, 9.977, 7.372], [2.824, 8.729, 12.138], [0.445, 9.887, 12.812], [3.79, 3.834, 16.77], [1.027, 1.058, 6.234], [5.717, 3.262, 9.622], [3.034, 5.487, 8.42], [5.818, 2.144, 10.766], [7.544, 6.204, 7.143], [0.331, 2.76, 11.777], [8.376, 9.32, 8.383], [6.276, 0.705, 11.325], [9.878, 4.065, 12.308], [3.107, 3.1, 7.529], [0.102, 6.146, 7.364], [7.594, 2.522, 5.97], [7.888, 10.376, 6.103], [7.97, 8.614, 13.112], [9.104, 5.886, 6.836], [1.35, 9.315, 8.565], [1.276, 8.535, 12.619], [9.732, 0.266, 10.316], [1.576, 3.554, 9.539], [2.081, 4.222, 8.064], [1.308, 1.248, 7.84], [0.946, 4.78, 7.057], [2.177, 1.953, 5.456], [10.027, 5.096, 11.034], [8.712, 1.345, 8.163], [4.183, 9.508, 12.605], [7.343, 9.203, 7.103], [6.665, 4.953, 6.562], [8.541, 3.142, 12.627], [1.139, 9.95, 5.976], [4.964, 10.28, 11.41], [3.564, 5.423, 9.929], [8.544, 0.18, 9.287], [5.803, 9.532, 7.495], [6.145, 2.661, 8.033], [0.892, 7.412, 6.715], [7.179, 6.339, 8.722], [6.683, 4.456, 10.189], [2.192, 5.845, 10.744], [9.178, 7.84, 16.746], [2.012, 0.276, 8.951], [4.918, 3.121, 5.718], [1.813, 1.018, 10.359], [10.025, 1.533, 5.874], [1.18, 7.739, 14.062], [3.204, 4.848, 15.581], [4.235, 3.912, 9.922], [3.613, 2.255, 6.229], [4.819, 6.405, 10.169], [3.817, 0.125, 13.697], [2.103, 9.609, 22.695], [9.109, 7.938, 23.825], [0.37, 5.501, 22.217], [3.761, 1.338, 17.786], [9.159, 2.642, 21.607], [9.347, 1.956, 17.096], [9.118, 4.512, 22.722], [4.041, 5.482, 18.298], [5.544, 7.824, 20.102], [7.36, 6.693, 23.953], [6.994, 6.336, 13.674], [7.501, 1.031, 21.368], [5.607, 1.546, 23.4], [2.065, 9.702, 19.026], [8.526, 1.578, 15.162], [0.208, 7.386, 17.172], [2.251, 4.3, 18.635], [5.458, 9.685, 18.99], [3.85, 0.21, 23.232], [7.351, 0.21, 23.244], [5.606, 7.946, 23.819], [0.028, 8.812, 20.067], [3.868, 3.56, 21.18], [9.118, 2.748, 19.591], [2.009, 1.711, 19.672], [3.861, 9.132, 24.535], [0.642, 1.014, 17.502], [9.11, 1.542, 23.415], [0.386, 0.273, 19.411], [2.111, 2.487, 17.438], [3.728, 0.291, 19.502], [3.87, 5.505, 22.215], [4.083, 6.088, 20.24], [2.108, 1.546, 23.397], [7.294, 6.116, 20.252], [2.098, 7.039, 22.018], [7.737, 4.198, 19.071], [3.875, 1.044, 21.403], [8.949, 0.4, 18.543], [3.779, 8.754, 20.517], [2.115, 2.628, 21.593], [5.62, 4.518, 22.712], [5.851, 4.523, 18.23], [0.348, 0.208, 23.242], [5.6, 7.038, 22.013], [3.859, 6.691, 23.956], [2.322, 2.153, 15.438], [0.355, 9.128, 24.544], [5.545, 2.143, 14.576], [7.199, 0.189, 19.501], [7.349, 9.131, 24.544], [9.141, 5.534, 18.589], [2.119, 4.516, 22.714], [0.36, 6.687, 23.962], [7.298, 3.646, 21.087], [7.374, 5.502, 22.215], [0.409, 3.609, 21.282], [5.732, 1.693, 19.643], [7.624, 2.793, 17.585], [5.608, 9.611, 22.683], [3.528, 2.17, 13.897], [0.456, 6.242, 20.152], [0.657, 5.399, 17.995], [8.997, 7.373, 19.859], [5.568, 2.569, 21.573], [2.105, 7.941, 23.824], [4.101, 6.176, 16.055], [0.11, 3.524, 17.222], [0.185, 1.014, 21.355], [9.112, 7.035, 22.017], [9.103, 9.605, 22.698], [1.959, 7.871, 20.04], [2.849, 2.641, 12.043], [2.388, 6.891, 18.311], [9.549, 0.843, 12.268], [7.177, 4.032, 15.206], [2.185, 7.709, 16.089], [8.617, 6.536, 15.931], [3.721, 9.141, 16.588], [5.375, 9.02, 17.086], [7.394, 9.995, 14.871], [8.356, 8.145, 18.091], [9.214, 9.019, 15.641], [6.374, 0.182, 16.83], [5.57, 2.341, 16.968], [5.334, 7.249, 18.155], [7.403, 8.823, 20.365], [3.562, 4.274, 14.161], [6.455, 6.083, 15.739], [0.439, 7.529, 11.54], [9.453, 6.957, 13.916], [5.293, 8.347, 13.025], [7.342, 2.713, 14.132]]}, "structure_after_r2SCAN": {"cell_angstrom": [10.5, 10.5, 30.0], "elements": "Si O Si O O O O Si Si Si O Si Si O O O O O Si O O O Si Si O O Si O O Si Si O Si O O O O O Si O O Si O O O O O Si Si O O O O Si Si O O O O O O Si Si O O O O Si O Si O O O Hf Hf O Hf Hf O Hf Hf O O O O O O O O O Hf Hf Hf O O O O O O O Hf Hf Hf Hf O O O O Hf O O O Hf O O Hf O O O O O Hf O O O O O Hf O O O O Hf O Hf Hf Hf Hf O O O O O Hf O O Tb O Tb O O Ti Tb O O O Tb O O O Tb O Tb O Ti", "tags": "111110010000110110011101010101100001001110000101001011000001110010111011222111211211211111222111121211121212111112122212112122121112111112111221111111111111111111111", "positions_angstrom": [[6.436, 6.032, 10.087], [6.468, 8.235, 15.538], [1.764, 2.554, 10.829], [1.928, 5.326, 15.836], [7.126, 0.185, 10.012], [4.228, 0.771, 6.403], [3.615, 0.023, 8.757], [0.596, 6.232, 10.477], [8.544, 1.323, 6.519], [1.654, 8.799, 7.023], [7.317, 7.693, 6.5], [6.32, 3.353, 6.555], [6.773, 7.543, 12.697], [7.061, 7.002, 11.192], [10.498, 6.438, 8.944], [7.267, 0.784, 12.609], [10.232, 4.877, 13.561], [3.289, 8.769, 6.854], [4.272, 9.977, 7.372], [2.902, 8.662, 11.956], [0.59, 9.865, 12.761], [3.951, 3.749, 16.549], [1.027, 1.058, 6.234], [5.718, 3.243, 9.615], [3.034, 5.487, 8.42], [5.794, 2.151, 10.796], [7.544, 6.204, 7.143], [0.375, 2.769, 11.754], [8.376, 9.32, 8.383], [6.311, 0.698, 11.262], [9.906, 4.052, 12.258], [3.107, 3.1, 7.529], [0.102, 6.146, 7.364], [7.594, 2.522, 5.97], [7.888, 10.376, 6.103], [8.004, 8.572, 13.012], [9.104, 5.886, 6.836], [1.35, 9.315, 8.565], [1.384, 8.508, 12.516], [9.697, 0.257, 10.347], [1.564, 3.547, 9.52], [2.081, 4.222, 8.064], [1.308, 1.248, 7.84], [0.946, 4.78, 7.057], [2.177, 1.953, 5.456], [10.02, 5.128, 11.032], [8.712, 1.345, 8.163], [4.238, 9.419, 12.509], [7.343, 9.203, 7.103], [6.665, 4.953, 6.562], [8.543, 3.162, 12.491], [1.139, 9.95, 5.976], [5.03, 10.237, 11.367], [3.576, 5.409, 9.924], [8.544, 0.18, 9.287], [5.803, 9.532, 7.495], [6.145, 2.661, 8.033], [0.892, 7.412, 6.715], [7.179, 6.339, 8.722], [6.693, 4.427, 10.172], [2.195, 5.814, 10.742], [9.402, 7.811, 16.525], [2.012, 0.276, 8.951], [4.918, 3.121, 5.718], [1.766, 0.996, 10.356], [10.025, 1.533, 5.874], [1.315, 7.669, 13.925], [3.403, 4.777, 15.351], [4.236, 3.899, 9.899], [3.613, 2.255, 6.229], [4.833, 6.382, 10.17], [3.824, -0.006, 13.626], [2.292, 9.459, 22.422], [9.298, 7.788, 23.552], [0.559, 5.351, 21.944], [3.933, 1.259, 17.552], [9.344, 2.491, 21.346], [9.554, 1.85, 16.83], [9.308, 4.362, 22.449], [4.203, 5.372, 18.053], [5.714, 7.712, 19.879], [7.549, 6.543, 23.68], [7.086, 6.272, 13.632], [7.661, 0.884, 21.084], [5.797, 1.396, 23.126], [2.196, 9.573, 18.754], [8.696, 1.531, 14.898], [0.414, 7.359, 17.012], [2.41, 4.207, 18.411], [5.591, 9.579, 18.844], [4.04, 0.06, 22.959], [7.541, 0.06, 22.971], [5.796, 7.796, 23.546], [0.172, 8.7, 19.834], [4.061, 3.408, 20.912], [9.341, 2.629, 19.334], [2.174, 1.583, 19.425], [4.051, 8.982, 24.262], [0.838, 0.922, 17.265], [9.299, 1.392, 23.142], [0.528, 0.155, 19.154], [2.278, 2.402, 17.223], [3.838, 0.15, 19.21], [4.059, 5.354, 21.942], [4.323, 5.921, 19.98], [2.298, 1.396, 23.124], [7.484, 5.974, 19.993], [2.288, 6.889, 21.745], [7.938, 4.077, 18.829], [4.087, 0.88, 21.114], [9.146, 0.283, 18.265], [3.905, 8.587, 20.262], [2.309, 2.486, 21.337], [5.809, 4.368, 22.439], [6.085, 4.486, 17.896], [0.538, 0.058, 22.969], [5.789, 6.888, 21.74], [4.049, 6.541, 23.683], [2.406, 2.092, 15.223], [0.544, 8.978, 24.271], [5.664, 1.938, 14.449], [7.356, 0.084, 19.151], [7.538, 8.981, 24.271], [9.31, 5.425, 18.315], [2.308, 4.366, 22.441], [0.549, 6.537, 23.689], [7.501, 3.508, 20.832], [7.564, 5.352, 21.942], [0.599, 3.456, 21.04], [5.972, 1.666, 19.324], [7.866, 2.712, 17.333], [5.798, 9.461, 22.41], [3.647, 2.062, 13.744], [0.632, 6.114, 19.888], [0.828, 5.302, 17.724], [9.156, 7.269, 19.6], [5.771, 2.413, 21.292], [2.295, 7.791, 23.551], [4.282, 6.105, 15.844], [0.292, 3.432, 16.975], [0.37, 0.869, 21.094], [9.302, 6.885, 21.744], [9.292, 9.455, 22.425], [2.09, 7.753, 19.788], [2.907, 2.588, 11.946], [2.6, 6.785, 18.081], [9.671, 0.848, 12.31], [7.155, 3.911, 15.095], [2.395, 7.659, 15.892], [8.872, 6.498, 15.717], [3.92, 9.111, 16.484], [5.571, 8.918, 16.942], [7.524, 9.968, 14.722], [8.508, 8.052, 17.841], [9.39, 9.019, 15.457], [6.658, 0.089, 16.837], [5.771, 2.307, 16.788], [5.548, 7.152, 17.915], [7.577, 8.701, 20.088], [3.781, 4.162, 13.957], [6.692, 6.007, 15.765], [0.458, 7.535, 11.483], [9.567, 6.935, 13.671], [5.32, 8.255, 12.96], [7.398, 2.647, 13.961]]}, "notes_on_the_results": {"known_limit": "Where our DFT code holds a lanthanide's 4f shell in the core, it uses pslibrary's PAW files with an added f projector. That projector was set by agreement with VASP, so a repeat in VASP isn't wholly independent. "}, "run_times": ["melt and quench of 2 cells with the learned potential PET-MAD, 64 runs (165 atoms): 2,053 to 5,616 s each on 4 vCPUs (AMD EPYC, Intel Xeon).", "r²SCAN relaxation in our DFT code, 128 runs (165 atoms): 130 to 933 s each on 16 vCPUs (AMD EPYC, Intel Xeon).", "HSE06 single point in our DFT code, 4 runs (165 atoms): 661 to 766 s each on 16 vCPUs (AMD EPYC)."]}